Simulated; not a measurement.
{"formula": "C4H32N2O20P4Zn", "space_group": "P-1", "property": "effective masses", "method": {"name": "r²SCAN+rVV10 without spin–orbit coupling or phonons, as the bare bands' conductivity masses, averaged over each edge's carriers at 300 K", "program": "The DFT code and BoltzTraP2 26.3.1"}, "notes": ["A carrier's mass is the harmonic mean over directions.", "The distance to the next band is the least at one k-point, among the states within 0.1 eV of the edge.", "A density-of-states mass gives the effective density of states at 300 K, and can lie under the conductivity mass where a band isn't parabolic.", "Values are capped at 50 mₑ. A heavier mass is only rough, and the interpolation's noise can make it far too light.", "The remaining notes are on the crystal's structure and ground state.", "In a crystal of molecules, the gap in r²SCAN+rVV10 was typically 35 to 45% narrower than by G₀W₀ in our tests."], "caution": "Some of these results are doubtful; see the notes after them.", "structure": {"cell": {"a": 5.6, "b": 9.28, "c": 10.592, "alpha": 96.63, "beta": 90.81, "gamma": 101.69}, "sites": [["N", "2i", 0.3929, 0.2887, 0.7226], ["H", "2i", 0.1299, 0.5923, 0.7687], ["H", "2i", 0.1876, 0.4528, 0.4528], ["H", "2i", 0.1686, 0.0162, 0.3484], ["H", "2i", 0.2003, 0.9145, 0.7906], ["H", "2i", 0.2088, 0.4777, 0.0352], ["H", "2i", 0.2327, 0.1904, 0.3842], ["H", "2i", 0.2183, 0.9449, 0.5703], ["H", "2i", 0.3023, 0.131, 0.1767], ["H", "2i", 0.3164, 0.2327, 0.0655], ["H", "2i", 0.3434, 0.8718, 0.9031], ["H", "2i", 0.3386, 0.1736, 0.6999], ["H", "2i", 0.372, 0.5691, 0.6677], ["H", "2i", 0.407, 0.5656, 0.8342], ["H", "2i", 0.4586, 0.9461, 0.6479], ["H", "2i", 0.5088, 0.3284, 0.6529], ["H", "2i", 0.5063, 0.3111, 0.8039], ["Zn", "1a", 0, 0, 0], ["C", "2i", 0.1819, 0.366, 0.736], ["C", "2i", 0.2788, 0.5336, 0.7523], ["P", "2i", 0.0086, 0.6924, 0.4117], ["P", "2i", 0.0218, 0.3072, 0.8786], ["O", "2i", 0.0139, 0.8582, 0.1328], ["O", "2i", 0.0874, 0.8575, 0.4269], ["O", "2i", 0.1805, 0.3501, 0.4817], ["O", "2i", 0.1785, 0.8756, 0.8735], ["O", "2i", 0.2003, 0.6247, 0.106], ["O", "2i", 0.2041, 0.6017, 0.4118], ["O", "2i", 0.2199, 0.3755, 0.9896], ["O", "2i", 0.2717, 0.1086, 0.3273], ["O", "2i", 0.3063, 0.9837, 0.6524], ["O", "2i", 0.3356, 0.1351, 0.0849]], "relaxed_in": "r²SCAN+rVV10", "starting_structure": "a measured one from the Crystallography Open Database"}, "values": {"electron_mass_mₑ": 0.73, "electron_masses_by_direction_mₑ": {"at 20° from [1−1−1]": 0.64, "at 8° from [101]": 0.68, "at 5° from [110]": 0.94}, "electron_density_of_states_mass_mₑ": 0.74, "effective_density_of_conduction_states_at_300_K_per_cm3": 1.6e+19, "conduction_bottom_at": "Γ", "distance_to_the_next_conduction_band_eV": 0.92, "hole_mass_mₑ": 22, "hole_masses_by_direction_mₑ": {"at 5° from b": 11, "at 8° from the normal to the bc plane": 29, "at 6° from the normal to the ab plane": "over 50"}, "hole_density_of_states_mass_mₑ": 11, "effective_density_of_valence_states_at_300_K_per_cm3": 9.1e+20, "valence_top_at": "Γ", "distance_to_the_next_valence_band_eV": 0.17}, "ground_state": {"method": "r²SCAN+rVV10", "program": "dft", "energy_above_hull_meV_per_atom": 66, "magnetic_order": "none"}, "notes_on_the_results": {"notes": ["Holes, whose edge lies at Γ: 10.6 mₑ at 5° from b, 29.4 at 8° from the normal to the bc plane and 150 at 6° from the normal to the ab plane, with a harmonic mean of 22.2. Their density-of-states mass, with all bands and valleys, is 11.0 mₑ. At the edge's own wavevector, the next band lies 0.18 eV lower. Among the states within 0.1 eV of the edge, that vertical distance falls to about 0.17 eV."], "on_the_method": {"known_error": "We have no test on crystals of molecules or on bands as narrow as its holes', whose masses depend strongly on the functional, and whose real carriers often hop as small polarons."}}, "run_times": {"this_property": ["r²SCAN+rVV10 single point with band energies, 5 runs (63 atoms, 16 k-points): from 25 s (bands at 58 k-points) to 93 s (bands at 320 k-points) on 16 vCPUs, summing to 3.7 min.", "BoltzTraP2, band interpolation and Boltzmann transport (63 atoms, 5 bands, 512 irreducible k-points): 5 s on 4 vCPUs (Intel Xeon).", "Together these used 60 vCPU-minutes."]}}